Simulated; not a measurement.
{"material": "Y₅Ge₃ on CdZnTe₂(110)", "family": "metallic compounds on III–V and II–VI semiconductors", "design": {"semiconductor": "CdZnTe2", "face": "(110)", "contact": "Y5Ge3"}, "name": "Y₅Ge₃ on CdZnTe₂(110)", "semiconductor": "CdZnTe2", "semiconductor_face": "(110)", "contact": "Y5Ge3", "contact_structure": "Mn₅Si₃ type", "contact_space_group": "P6_3/mcm", "spin": "none, so any magnetic order is left out", "terminating_element": null, "segregated_element": null, "method": "Periodic cells of alternating semiconductor and contact, each with two interfaces and its own orientation of the contact, which takes the strain. The learned potential PET-MAD chose each cell's endings and arrangement. Our DFT code then relaxed all but the semiconductor's middle in r²SCAN (PAW, 480 eV). A barrier joins r²SCAN's Fermi level to the bulk's HSE06 band edges through the electrostatic potential in that middle, with spin–orbit coupling in the valence edge. It and the interface energy are means of the cell's two interfaces. The interface energy is against the bulk semiconductor and the strained contact, whose strain energy is the learned potential's, at the chemical potentials given, which are in the middle of any range that is left free, and against the pure element for any added atoms. That with no reservoir has each cell at the potentials that favour it least, of those that the two crystals allow with the difference between the two mixed elements held as given. A relaxation has settled once its forces are under 0.12 eV/Å and the next step promises under 0.03 eV, or once they are under 0.35 eV/Å and two steps have gained under 0.03 eV.", "check_against_measurements": {"summary": "This method failed its comparison with measurements on such contacts. Against 47 published barriers of cleanly laid contacts on III–V crystals, nearly all pure metals and two on an antimony-covered face, it was 0.30 eV off (root mean square), and 0.19 eV too low on average. The difference between two contacts on one crystal was 0.22 eV off, which is worse than the 0.17 eV of predicting none, though the difference between two semiconductors under one metal did beat that. These compounds, the ordered alloys and interface energies are unchecked. So these values are this method's, and aren't known to be a real contact's.", "properties": {}}, "notes": ["every interface is clean and at 0 K; the search lets the outer 3 to 4 Å of each crystal mix, which for a reactive metal can take up most or all of the contact, as that may be only 11 Å thick", "the search is short and can miss the lowest arrangement, and the barriers have no image lowering or band bending", "the k-mesh is shifted to leave out the zone's centre, so states at a band's very edge aren't sampled; a negative barrier means that the Fermi level lies in the band, and its size is rough", "VASP supplied the band edges' small steps from the k-mesh to the true extrema, and the spin–orbit shift", "the two mixed elements' chemical potentials differ as the energies of formation of CdTe and ZnTe do, or as nearly as the contact allows", "CdZnTe₂ is an ordered crystal, which stands for the alloy with equal parts", "a parent compound's calculated gap is 0.2 to 0.4 eV too narrow, so this crystal's is probably narrower than the real alloy's", "the comparison with measurements above has no II–VI crystal; in a separate one, electron barriers on ZnS, ZnTe and CdTe were nearly 0.4 eV too low"], "caution": "Some of these results are doubtful; see the notes after them.", "electron_barrier_eV": 0.19, "hole_barrier_eV": 1.29, "hse06_band_gap_eV": 1.48, "interface_energy_J_per_m2": -0.7, "interface_energy_with_no_reservoir_J_per_m2": 0.02, "values_are": "means over the cells", "cells_without_a_result": 0, "barrier_standard_error_eV": 0.36, "barrier_standard_error_is": "from the difference between a cell's two interfaces", "chemical_potentials_against_the_elements_eV": {"Cd": -0.56, "Zn": -0.56, "Te": -0.56, "Y": -0.76, "Ge": -1.27}, "cells": [{"contact_face": "(10-10)", "contact_strains_percent": [5.1, -1.0], "area_angstrom2": 57.0, "formula": "Cd11Ge12Te28Y23Zn12", "electron_barrier_eV": 0.19, "hole_barrier_eV": 1.29, "interface_energy_J_per_m2": -0.7, "rough_electron_barriers_at_the_semiconductors_upper_and_lower_faces_from_the_field_in_its_middle_eV": [-0.18, 0.55], "k_mesh": [4, 4, 1], "largest_force_eV_per_angstrom": 0.064, "relaxation_settled": true, "thickest_mixed_layer_angstrom": 4.2, "contact_atoms": 35, "contact_atoms_over_3.6_angstrom_from_the_semiconductors": 22, "structure_from_the_learned_potential": {"lattice_angstrom": [[0.0, 6.376, 0.0], [-8.936, 0.0, 0.0], [2.382, 0.646, 44.477]], "species": ["Ge", "Ge", "Y", "Y", "Te", "Te", "Y", "Y", "Te", "Te", "Zn", "Y", "Zn", "Te", "Cd", "Cd", "Te", "Te", "Cd", "Zn", "Te", "Zn", "Te", "Te", "Cd", "Te", "Cd", "Zn", "Te", "Zn", "Te", "Te", "Cd", "Te", "Cd", "Zn", "Te", "Zn", "Te", "Te", "Cd", "Te", "Cd", "Zn", "Te", "Zn", "Te", "Te", "Cd", "Te", "Cd", "Zn", "Zn", "Te", "Te", "Te", "Te", "Y", "Y", "Y", "Y", "Te", "Ge", "Ge", "Ge", "Ge", "Y", "Y", "Y", "Y", "Y", "Ge", "Ge", "Y", "Y", "Y", "Y", "Y", "Ge", "Ge", "Ge", "Ge", "Y", "Y", "Y", "Y"], "cartesian_positions_angstrom": [[-8.252, 2.714, -18.028], [-1.328, 5.804, -17.982], [-7.335, 5.707, -17.593], [-2.237, 2.762, -17.599], [-4.788, 1.026, -17.008], [-4.796, 4.248, -15.366], [-7.412, 2.519, -15.291], [-2.206, 5.992, -15.205], [-1.47, 2.741, -14.662], [-8.101, 5.73, -14.591], [-4.352, 1.953, -14.053], [-5.508, 5.833, -12.806], [-2.827, 0.971, -12.475], [-6.887, 2.084, -12.245], [-0.404, 0.617, -11.728], [-2.247, 2.771, -10.506], [-4.295, 4.994, -10.144], [-0.111, 4.816, -9.945], [-6.604, 3.455, -9.694], [-4.423, 0.033, -7.796], [-6.722, 1.409, -7.812], [-9.044, -0.01, -7.788], [-2.257, 1.543, -7.866], [-4.468, 4.912, -5.585], [-6.702, 3.188, -5.585], [-8.936, 4.912, -5.585], [-2.234, 3.188, -5.585], [-4.468, 0.0, -3.351], [-6.702, 1.464, -3.351], [-8.936, 0.0, -3.351], [-2.234, 1.464, -3.351], [-4.468, 4.912, -1.117], [-6.702, 3.188, -1.117], [-8.936, 4.912, -1.117], [-2.234, 3.188, -1.117], [-4.468, 0.0, 1.117], [-6.702, 1.464, 1.117], [-8.936, 0.0, 1.117], [-2.234, 1.464, 1.117], [-4.468, 4.912, 3.351], [-6.702, 3.188, 3.351], [-8.936, 4.912, 3.351], [-2.234, 3.188, 3.351], [-4.468, 0.0, 5.585], [-6.702, 1.464, 5.585], [-8.936, 0.0, 5.585], [-2.234, 1.464, 5.585], [-4.398, 4.913, 7.814], [-6.632, 3.218, 7.767], [-8.968, 4.784, 7.708], [-2.271, 3.034, 7.93], [-8.845, 0.043, 9.681], [-4.547, 6.304, 10.043], [-6.681, 1.559, 10.068], [-2.187, 1.395, 10.39], [-4.906, 4.419, 11.912], [-8.735, 5.071, 12.016], [-8.666, 1.975, 12.371], [-2.537, 5.669, 13.214], [-4.855, 2.305, 14.22], [-6.744, 5.317, 14.363], [-1.855, 2.946, 14.436], [-7.504, 1.641, 14.968], [-4.119, -0.122, 15.365], [-8.706, -0.035, 16.57], [-5.111, 3.646, 16.715], [-2.36, 4.803, 17.007], [-2.532, 1.603, 17.112], [-7.906, 3.292, 17.419], [-5.842, 0.196, 17.61], [-4.688, 3.377, 19.458], [-1.343, 3.273, 19.386], [-3.439, 0.063, 19.473], [-9.085, 0.1, 19.422], [-7.96, 3.286, 21.167], [-5.783, 0.154, 21.224], [-2.393, 1.703, 21.826], [-2.385, 4.887, 21.86], [-5.129, 3.264, 22.276], [-8.614, 0.146, 22.251], [-0.703, 3.304, 23.937], [-4.092, 0.1, 23.965], [-6.882, 4.892, 24.168], [-6.872, 1.704, 24.283], [-3.508, 3.226, 24.942], [-1.295, 0.166, 24.944]]}, "structure_relaxed_in_r2scan": {"lattice_angstrom": [[0.0, 6.376, 0.0], [-8.936, 0.0, 0.0], [2.347, 0.681, 44.48]], "species": ["Ge", "Ge", "Y", "Y", "Te", "Te", "Y", "Y", "Te", "Te", "Zn", "Y", "Zn", "Te", "Cd", "Cd", "Te", "Te", "Cd", "Zn", "Te", "Zn", "Te", "Te", "Cd", "Te", "Cd", "Zn", "Te", "Zn", "Te", "Te", "Cd", "Te", "Cd", "Zn", "Te", "Zn", "Te", "Te", "Cd", "Te", "Cd", "Zn", "Te", "Zn", "Te", "Te", "Cd", "Te", "Cd", "Zn", "Zn", "Te", "Te", "Te", "Te", "Y", "Y", "Y", "Y", "Te", "Ge", "Ge", "Ge", "Ge", "Y", "Y", "Y", "Y", "Y", "Ge", "Ge", "Y", "Y", "Y", "Y", "Y", "Ge", "Ge", "Ge", "Ge", "Y", "Y", "Y", "Y"], "cartesian_positions_angstrom": [[-8.212, 2.717, -18.04], [-1.296, 5.75, -18.007], [-7.327, 5.705, -17.671], [-2.205, 2.729, -17.62], [-4.76, 1.017, -16.981], [-4.558, 4.22, -15.122], [-7.194, 2.501, -15.395], [-1.996, 5.918, -15.232], [-1.257, 2.572, -14.758], [-7.9, 5.644, -14.638], [-4.403, 2.514, -13.099], [-5.336, 5.973, -12.773], [-2.619, 1.078, -12.767], [-6.988, 2.084, -12.273], [-0.467, 0.098, -11.931], [-2.455, 2.784, -10.715], [-4.401, 5.014, -10.043], [-0.216, 4.686, -9.821], [-6.662, 3.43, -9.713], [-4.444, 0.086, -7.762], [-6.768, 1.41, -7.788], [-9.119, 0.023, -7.799], [-2.304, 1.599, -7.931], [-4.468, 4.912, -5.585], [-6.702, 3.188, -5.585], [-8.936, 4.912, -5.585], [-2.234, 3.188, -5.585], [-4.468, 0.0, -3.351], [-6.702, 1.464, -3.351], [-8.936, 0.0, -3.351], [-2.234, 1.464, -3.351], [-4.468, 4.912, -1.117], [-6.702, 3.188, -1.117], [-8.936, 4.912, -1.117], [-2.234, 3.188, -1.117], [-4.468, 0.0, 1.117], [-6.702, 1.464, 1.117], [-8.936, 0.0, 1.117], [-2.234, 1.464, 1.117], [-4.468, 4.912, 3.351], [-6.702, 3.188, 3.351], [-8.936, 4.912, 3.351], [-2.234, 3.188, 3.351], [-4.468, 0.0, 5.585], [-6.702, 1.464, 5.585], [-8.936, 0.0, 5.585], [-2.234, 1.464, 5.585], [-4.411, 4.907, 7.795], [-6.642, 3.209, 7.807], [-8.976, 4.778, 7.699], [-2.285, 3.034, 7.956], [-8.859, -0.012, 9.719], [-4.556, 6.312, 10.042], [-6.715, 1.524, 10.066], [-2.182, 1.37, 10.354], [-4.836, 4.383, 11.852], [-8.702, 5.09, 12.078], [-8.663, 1.954, 12.48], [-2.546, 5.659, 13.215], [-4.859, 2.328, 14.229], [-6.591, 5.314, 14.323], [-1.84, 2.965, 14.479], [-7.473, 1.569, 14.978], [-4.092, -0.086, 15.36], [-8.724, -0.002, 16.555], [-5.141, 3.678, 16.699], [-2.345, 4.854, 17.011], [-2.605, 1.653, 17.186], [-7.941, 3.321, 17.341], [-5.883, 0.258, 17.593], [-4.707, 3.424, 19.449], [-1.404, 3.326, 19.398], [-3.418, 0.045, 19.473], [-9.082, 0.109, 19.403], [-7.991, 3.294, 21.164], [-5.743, 0.171, 21.24], [-2.39, 1.72, 21.808], [-2.415, 4.901, 21.898], [-5.13, 3.264, 22.267], [-8.643, 0.169, 22.243], [-0.702, 3.3, 23.927], [-4.125, 0.14, 23.937], [-6.892, 4.909, 24.121], [-6.898, 1.727, 24.286], [-3.512, 3.224, 24.925], [-1.32, 0.208, 24.937]]}}], "notes_on_the_results": {"notes": ["in cell 1 the two interfaces together are rich in the semiconductor's anions, as the search could choose among a face's endings and add atoms; a real contact with fewer to draw on could have another barrier", "at electron barriers under 0.16 eV the Fermi level is inside r²SCAN's own conduction band, whose electrons may hold the barrier up", "in its cell the two crystals have mixed, so the interface isn't abrupt: the barrier there is that of the mixed layer found, and not of the contact's own crystal and face, and the interface energy includes the heat of that reaction, as far as this thin cell and short search let it go", "the search could add or remove atoms at the chemical potentials given, as if from a reservoir, and the interface energy includes what that gained; had the two crystals been their only source, with pure elements left over or the alloy's proportions shifted, the same cells would give 0.02 J/m², or less if those elements reacted in turn"]}, "run_times": ["structure search with the learned potential PET-MAD (86 atoms): 507 s on 16 vCPUs (AMD EPYC).", "r²SCAN relaxation in our DFT code (86 atoms): 173 s on 16 vCPUs (AMD EPYC).", "r²SCAN single point in our DFT code (86 atoms): 1,185 s on 16 vCPUs (Intel Xeon)."]}